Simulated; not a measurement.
{"formula": "LiSr2CuAs2", "space_group": "P-6m2", "property": "effective masses", "method": {"name": "r²SCAN without spin–orbit coupling or phonons, as the bare bands' conductivity masses, averaged over each edge's carriers at 300 K", "program": "The DFT code and BoltzTraP2 26.3.1", "known_error": "In our tests against HSE06 with spin–orbit coupling, r²SCAN's mean masses were 8% off for the electrons of 12 semiconductors and 13% off for the holes of nine, which were mostly too light."}, "notes": ["A carrier's mass is the harmonic mean over directions.", "The distance to the next band is the least at one k-point, among the states within 0.1 eV of the edge.", "Spin–orbit coupling splits a degenerate valence top, and can make the holes' density-of-states mass lighter."], "structure": {"cell": {"a": 4.347, "c": 8.392}, "sites": [["Li", "1a", 0, 0, 0], ["Sr", "2h", "1/3", "2/3", 0.2503], ["Cu", "1f", "2/3", "1/3", 0.5], ["As", "1b", 0, 0, 0.5], ["As", "1e", "2/3", "1/3", 0]], "relaxed_in": "r²SCAN", "starting_structure": "a calculated one from the Open Quantum Materials Database"}, "values": {"electron_mass_mₑ": 0.58, "electron_masses_by_direction_mₑ": {"in the ab plane": 0.41, "along c": 2.9}, "electron_density_of_states_mass_mₑ": 0.94, "effective_density_of_conduction_states_at_300_K_per_cm3": 2.3e+19, "conduction_bottom_at": "Γ", "distance_to_the_next_conduction_band_eV": 0.07, "hole_mass_mₑ": 0.3, "hole_masses_by_direction_mₑ": {"in the ab plane": 0.21, "along c": 1.3}, "hole_density_of_states_mass_mₑ": 0.57, "effective_density_of_valence_states_at_300_K_per_cm3": 1.1e+19, "valence_top_at": "Γ", "distance_to_the_next_valence_band_eV": 0.0}, "ground_state": {"method": "r²SCAN", "program": "dft", "energy_above_hull_meV_per_atom": 15, "magnetic_order": "none"}, "notes_on_the_results": {"notes": ["Two bands meet at the valence top, to within 5 meV.", "The remaining notes are on the crystal's structure and ground state.", "At its size, the gap in r²SCAN is typically 20 to 40% too narrow, by our tests, and can be under half the real one."]}, "run_times": {"this_property": ["r²SCAN single point with band energies, 4 runs (6 atoms, 196 k-points): from 14 s (bands at 182 k-points) to 23 s (bands at 241 k-points) on 4 vCPUs (Intel Xeon), summing to 74 s.", "r²SCAN single point with band energies, 2 runs (6 atoms, 196 k-points, bands at 320 k-points): 9 s each on 16 vCPUs (Intel Xeon).", "BoltzTraP2, band interpolation and Boltzmann transport (6 atoms, 4 bands, 620 irreducible k-points): 32 s on 4 vCPUs (Intel Xeon).", "Together these used 12 vCPU-minutes."]}}